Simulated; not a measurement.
{"formula": "Ba3CaSb2O9", "space_group": "P-3m1", "property": "large polarons", "method": {"name": "r²SCAN, by Fröhlich's model and Feynman's solution of it, from the band masses, the Born charges and the vibrations at Γ", "program": "dft", "known_error": "In our tests on six simple semiconductors and halides, the electrons' coupling lay within 20% of the value that follows from measurements in five (listed by Devreese, arXiv:cond-mat/0004497) and was half of it in CuCl (whose measured phonon we took from memory), and holes, edges of d or f bands and compounds of Pb, Bi or Po weren't tested."}, "notes": ["Spin–orbit coupling is left out. Where an edge is made of the levels of Sb, other than s levels, it can change that carrier's mass severalfold, and the other values change with the mass.", "Masses are in electron masses, at the polar phonons' energy from each band edge, and α is the Fröhlich coupling. The model leaves out short-range forces, which can trap a carrier whatever its α.", "The remaining notes are on the crystal's structure and ground state.", "The gap in r²SCAN is typically 20 to 30% too narrow, by our tests."], "caution": "Some of these results are doubtful; see the notes after them.", "values": {"electron_frohlich_coupling": 1.86, "electron_polaron_binding_meV": 104, "electron_polaron_mass_m_e": 0.46, "hole_frohlich_coupling": 4.68, "hole_polaron_binding_meV": 273, "hole_polaron_mass_m_e": 7.7, "mean_longitudinal_polar_phonon_meV": 54}, "structure": {"cell": {"a": 5.894, "c": 7.279}, "sites": [["Ba", "1a", 0, 0, 0], ["Ba", "2d", "1/3", "2/3", 0.3402], ["Ca", "1b", 0, 0, 0.5], ["Sb", "2d", "1/3", "2/3", 0.8348], ["O", "3e", 0.5, 0, 0], ["O", "6i", 0.1756, 0.8244, 0.6875]], "relaxed_in": "r²SCAN", "starting_structure": "a calculated one from the Alexandria database"}, "ground_state": {"method": "r²SCAN", "program": "dft", "energy_above_hull_meV_per_atom": 7, "magnetic_order": "none"}, "notes_on_the_results": {"notes": ["ε∞ is 4.08 and ε₀ is 22.8, and 1/ε∞ − 1/ε₀, as a mean over directions, is 0.201. The longitudinal polar modes that screen most lie between 27 and 92 meV. One mean stands for them only roughly.", "Electrons, at Γ: the conductivity mass is 0.32, and α uses ⟨√m⟩² = 0.33. Summed over the polar modes, α is 1.86, and with a mean phonon of 54 meV the length √(ħ/2mω) is 14.7 Å. The polaron is bound by 104 meV, and its mass is 0.46.", "Holes, at A: the conductivity mass is 2.1, and α uses ⟨√m⟩² = 2.1, over 3 bands. Summed over the polar modes, α is 4.68, and with a mean phonon of 54 meV the length √(ħ/2mω) is 5.8 Å. The polaron is bound by 273 meV, and its mass is 7.7. The bands' mixing, which is left out, would make the polaron heavier. By direction and band, the masses run from about 0.93 to 9.7 or more, so one mass stands for them only roughly. So heavy a carrier, with so short a length, may really be a small polaron, which this model doesn't describe.", "The remaining notes are on the crystal's structure and ground state.", "The crystal lies 7 meV per atom above another structure of this formula, a measured one (COD 2104082) in space group C2/c."]}, "run_times": {"this_property": ["r²SCAN DFPT Γ-point phonons, permittivity and Born charges with their ground state (15 atoms, 100 k-points, further k-points of its own for the field's response): 73 s on 16 vCPUs (Intel Xeon).", "r²SCAN single point with band energies, 2 runs (15 atoms, 4×4×4 k-mesh, bands at 56 k-points): 30 to 31 s each on 4 vCPUs (Intel Xeon).", "Together these used 24 vCPU-minutes."]}}